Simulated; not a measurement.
{"formula": "Sr2Ca(BO3)2", "space_group": "C2/m", "property": "phonon spectrum", "method": {"name": "harmonic phonons by finite displacements in r²SCAN", "program": "The DFT code for the forces and phonopy 4.13 for the interpolation, with our own scripts for the force constants and sums", "known_error": "In our tests of r²SCAN on insulators without moments, the highest optical frequency at Γ, without any longitudinal shift, was typically 1.3% from the measured one (91 crystals) and the entropy at 298 K 1.2% (62), with nine in ten within about 6 and 4%, but one soft polar mode was 30% too low."}, "notes": ["The force constants are from frozen waves at 6 distinct wavevectors, on a superlattice that is at least 10 Å across.", "The LO–TO splitting is from Born charges and ε∞ found by perturbation theory with r²SCAN.", "The optical frequencies at Γ are without the shift of the longitudinal modes.", "The sums over the modes are given whether or not the crystal survives to each temperature, and leave out anharmonicity and thermal expansion.", "An instability between the calculated wavevectors could be missed, as could a weak one to a uniform strain.", "The Debye temperature is that of a Debye spectrum with the same mean frequency, and can lie far from the usual one, which rests on the sound waves.", "The dispersion's lines are in the reciprocal axes of the conventional cell, and run from Γ up to the wave that doubles the primitive cell. A point with * is interpolated, which is least sure for the lowest branches, and can make a real mode imaginary. At ζ = 0 the longitudinal modes have their shift for that direction.", "Wavevectors q are in the reciprocal axes of the conventional cell.", "The remaining notes are on the crystal's structure and ground state.", "The gap in r²SCAN is typically 20 to 30% too narrow, by our tests."], "structure": {"cell": {"a": 9.281, "b": 5.287, "c": 6.437, "beta": 119.08}, "sites": [["Sr", "4i", 0.2048, 0, 0.6831], ["Ca", "2a", 0, 0, 0], ["B", "4i", 0.4513, 0, 0.2524], ["O", "4i", 0.2827, 0, 0.1508], ["O", "8j", 0.0387, 0.2752, 0.2984]], "relaxed_in": "r²SCAN", "starting_structure": "a calculated one, made by putting other elements into a structure from the Materials Project or the Crystallography Open Database and relaxing it with the learned potential PET-OMat"}, "values": {"has_imaginary_modes": false, "highest_frequency_cm-1": 1377, "optical_frequencies_at_gamma_cm-1": [110, 121, 123, 138, 144, 153, 179, 189, 190, 201, 241, 246, 256, 271, 287, 326, 327, 355, 570, 574, 600, 614, 728, 781, 931, 939, 1198, 1215, 1260, 1265], "highest_longitudinal_frequency_at_gamma_cm-1": 1377, "frequencies_at_zone_boundary_cm-1": {"q = (1/2, 1/2, 0)": [64, 102, 105, 120, 121, 142, 148, 160, 180, 189, 205, 209, 231, 234, 248, 249, 286, 299, 333, 361, 376, 582, 583, 607, 612, 729, 780, 923, 932, 1212, 1238, 1255, 1344], "q = (0, 0, 1/2)": [76, 79, 85, 99, 115, 128, 135, 160, 171, 182, 190, 193, 200, 204, 221, 247, 292, 330, 332, 335, 398, 562, 581, 606, 609, 756, 780, 936, 936, 1202, 1209, 1266, 1284], "q = (1, 0, 1/2)": [77, 91, 102, 121, 145, 146, 147, 162, 171, 180, 187, 224, 224, 227, 240, 275, 278, 294, 328, 335, 395, 568, 573, 621, 630, 743, 774, 930, 935, 1192, 1215, 1283, 1333], "q = (1, 0, 0)": [85, 99, 105, 117, 124, 129, 162, 177, 181, 184, 197, 197, 211, 232, 235, 266, 279, 283, 349, 351, 363, 558, 582, 624, 625, 731, 782, 928, 937, 1190, 1218, 1303, 1325], "q = (1/2, 1/2, 1/2)": [89, 99, 100, 113, 132, 142, 147, 181, 181, 198, 200, 224, 230, 235, 244, 263, 293, 294, 308, 358, 377, 579, 585, 606, 612, 743, 774, 923, 930, 1227, 1248, 1272, 1288]}, "dispersion_cm-1": {"(ζ, 0, 0)": {"ζ = 0": [0, 0, 0, 110, 121, 123, 138, 146, 153, 179, 190, 201, 210, 241, 252, 256, 287, 326, 327, 355, 382, 570, 574, 600, 616, 729, 781, 931, 939, 1198, 1215, 1265, 1377], "ζ = 1/2*": [60, 65, 112, 117, 121, 130, 144, 160, 161, 179, 181, 185, 223, 228, 254, 271, 286, 324, 335, 339, 358, 564, 578, 616, 623, 729, 782, 931, 938, 1193, 1217, 1274, 1358], "ζ = 1": [85, 99, 105, 117, 124, 129, 162, 177, 181, 184, 197, 197, 211, 232, 235, 266, 279, 283, 349, 351, 363, 558, 582, 624, 625, 731, 782, 928, 937, 1190, 1218, 1303, 1325]}, "(0, ζ, 0)": {"ζ = 0": [0, 0, 0, 110, 123, 138, 144, 153, 160, 189, 190, 190, 201, 246, 256, 271, 283, 287, 326, 327, 418, 570, 574, 600, 614, 728, 781, 931, 939, 1198, 1260, 1265, 1332], "ζ = 1/2*": [72, 89, 105, 123, 130, 145, 150, 158, 180, 198, 203, 209, 220, 233, 249, 265, 272, 296, 334, 360, 378, 577, 583, 608, 612, 729, 780, 920, 932, 1212, 1251, 1277, 1314], "ζ = 1": [85, 99, 105, 117, 124, 129, 162, 177, 181, 184, 197, 197, 211, 232, 235, 266, 279, 283, 349, 351, 363, 558, 582, 624, 625, 731, 782, 928, 937, 1190, 1218, 1303, 1325]}, "(0, 0, ζ)": {"ζ = 0": [0, 0, 0, 110, 121, 123, 138, 153, 179, 185, 190, 201, 206, 241, 251, 256, 281, 287, 326, 355, 397, 570, 574, 600, 615, 757, 781, 932, 939, 1198, 1215, 1265, 1282], "ζ = 1/4*": [38, 51, 78, 105, 116, 118, 146, 149, 177, 187, 188, 195, 202, 225, 234, 251, 287, 306, 331, 349, 397, 565, 578, 602, 613, 757, 780, 933, 938, 1199, 1212, 1266, 1283], "ζ = 1/2": [76, 79, 85, 99, 115, 128, 135, 160, 171, 182, 190, 193, 200, 204, 221, 247, 292, 330, 332, 335, 398, 562, 581, 606, 609, 756, 780, 936, 936, 1202, 1209, 1266, 1284]}}, "density_of_states": {"bin_width_cm-1": 100, "percent_of_modes": [7, 26, 21, 10, 0, 6, 6, 6, 0, 6, 0, 1, 9, 2]}, "mean_frequency_cm-1": 458, "mean_frequency_by_element_cm-1": {"Sr": 129, "Ca": 258, "B": 894, "O": 455}, "debye_temperature_of_the_mean_frequency_K": 878, "widest_gap_cm-1": 251, "branch_groups": [{"branches": 21, "range_cm-1": [0, 418], "kinetic_energy_percent": {"O": 52, "Sr": 29, "Ca": 14}}, {"branches": 2, "range_cm-1": [558, 585], "kinetic_energy_percent": {"O": 90}}, {"branches": 2, "range_cm-1": [600, 630], "kinetic_energy_percent": {"O": 90}}, {"branches": 1, "range_cm-1": [728, 764], "kinetic_energy_percent": {"B": 80, "O": 20}}, {"branches": 1, "range_cm-1": [774, 783], "kinetic_energy_percent": {"B": 78, "O": 22}}, {"branches": 2, "range_cm-1": [920, 939], "kinetic_energy_percent": {"O": 99}}, {"branches": 4, "range_cm-1": [1190, 1377], "kinetic_energy_percent": {"B": 73, "O": 27}}], "zero_point_energy_meV_per_atom": 85.1, "vibrational_free_energy_meV_per_atom": {"50 K": 85, "100 K": 83, "200 K": 74, "298 K": 57, "600 K": -26, "1000 K": -189}, "vibrational_entropy_J_per_K_mol_atoms": {"50 K": 1.3, "100 K": 5.2, "200 K": 13.0, "298 K": 19.3, "600 K": 33.0, "1000 K": 44.7}, "isochoric_heat_capacity_J_per_K_mol_atoms": {"50 K": 3.1, "100 K": 8.5, "200 K": 14.2, "298 K": 17.2, "600 K": 21.7, "1000 K": 23.6}, "isochoric_specific_heat_at_298_K_J_per_g_K": 0.569, "mean_on_site_force_constant_N_per_m": {"Sr": 104, "Ca": 180, "B": 610, "O": 292}, "rms_displacement_along_one_axis_at_298_K_Å": {"Sr": 0.088, "Ca": 0.077, "B": 0.077, "O": 0.096}, "rms_displacement_along_one_axis_at_0_K_Å": {"Sr": 0.041, "Ca": 0.045, "B": 0.053, "O": 0.061}, "rms_displacement_by_axis_at_298_K_Å": {"Sr": {"a": 0.075, "b": 0.094, "c": 0.094}, "Ca": {"a": 0.076, "b": 0.076, "c": 0.079}, "B": {"a": 0.073, "b": 0.077, "c": 0.082}, "O": {"a": 0.089, "b": 0.091, "c": 0.111}}}, "ground_state": {"method": "r²SCAN", "program": "dft", "energy_above_hull_meV_per_atom": 4, "magnetic_order": "none"}, "notes_on_the_results": {"notes": ["The zone's boundary is listed only where a wave doubles the cell. The softest mode there has 61% of its kinetic energy on Sr, 26% on O and 13% on Ca, and moves the atoms mostly along c. O moves furthest."]}, "run_times": {"this_property": ["r²SCAN single point, 92 runs: from 8 s (11 atoms, 96 k-points) to 40 s (22 atoms, 48 k-points) on 4 vCPUs (AMD EPYC), summing to 34 min.", "r²SCAN DFPT permittivity and Born charges with their ground state (11 atoms, 72 k-points, further k-points of its own for the field's response): 13 s on 16 vCPUs (AMD EPYC).", "phonopy, phonon spectrum and thermal properties from given force constants (11 atoms): 6 s on 4 vCPUs (AMD EPYC).", "phonopy, phonon density of states from given force constants (11 atoms): 3 s on 4 vCPUs (AMD EPYC).", "phonopy, phonon dispersion from given force constants (11 atoms): 1 s on 4 vCPUs (AMD EPYC).", "Together these used 2.4 vCPU-hours."]}}